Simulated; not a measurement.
{"kind": "the pinning of a ferroelectric domain wall by a point defect", "material": "AlN", "phase": "wurtzite (P6₃mc), whose non-polar parent has flat hexagonal layers. That phase is assumed, and needn't be the stable one, nor switch in practice", "condition": "on its own relaxed lattice", "wall": "180° wall on (21-30), an IDB* with a kink every 2½ cells, whose step moves those kinks", "defect": "Mg in place of Al, with a charge of −1", "site": "at (0.333, 0.667, 0) of the non-polar parent's cell", "method": "Plane-wave PAW DFT at 0 K, with no applied field and no zero-point energy, in our DFT code, whose builds are named with the runs below. The main method is r²SCAN+rVV10, on whose forces the structures were relaxed. The periodic cell has 324 sites and two walls, and is 27 Å long. Its vectors are held at the clean cell's, midway through a step. The defect repeats every 8.2 Å along the wall, one to 123 Å², and every energy is for that area. A uniform background balances its charge, with no correction. Its images make a charged sheet, whose field can attract a wall that is more polarisable than a domain. One wall was put at 8 places, 1.0 Å apart. At each, the defect began on its own site, wherever the switching had carried that, and its diffusion wasn't searched. Deep in a domain the defect lies 8.5 Å or more from either wall. Each time DFT relaxed it, the learned potential PET-MAD then relaxed 11 shaken copies, and DFT tried the lowest other forms that it found, and those from the wall's other places, if any. A wall's stated distance leaves out any slide or lean of under a fifth of a step. At its lowest place, the host's moves and any empty site count from a clean cell whose wall lies only about there, which can shift them by 0.1 Å or more. A climbing elastic band joins each place to the next. It began on the clean wall's path, and on another too where PET-MAD found a lower one from other orders of the moving rows. The values in r²SCAN, PBEsol, LDA and HSE06 are single points on the main method's structures, stretched to each one's own lattice, which tend to agree better than separate relaxations would. Our DFT code's energies are on a shifted 2×2×1 k-mesh, at a cutoff of 540 eV (510 in HSE06). Its search for lower electronic states was on for each of those points, which were closed shells, without spin.", "numerical_checks": "For 55 cases in AlN, GaN and ZnO, a cell of 1.5 or 2 times the area, with longer columns, changed 54 bindings by 0.012 eV on average (7% of their mean size, and 0.15 eV at most, though some under 0.04 eV rose by half or more), and one by 0.22 eV, or 46% (GaN's N vacancy with a charge of +3, which took another form in the wider cell). But the barrier through the defect, less the clean wall's, fell in 46 of the 47 that have one, on average by about 100% of its mean size, and in nine enough to change its sign. For three defects in PbTiO₃, at 2.25 times the area, those two changes were 27% and 87%. For six at HfO₂'s Pbca wall, at twice the area, they were 7% and 104%, and for a charged vacancy the second changed sign. At another of HfO₂'s (010) walls three bindings fell by 8 to 38%, most for a charged vacancy that had held the wall partway through a step. So barriers, and such bindings, hold only for the cell that is named. Other walls of fluorites, and the niobates, hadn't been compared so. In 16 cases VASP's bindings on the same structures differed by 4% on average. Three times as many shaken copies changed none of 15 defects in AlN, HfO₂ and PbTiO₃ by over 1 meV, but shakes can miss a lower form altogether. Only fluorites can have had such starts, and the method says if they did. ", "series": ["The 180° wall on (21-30), an IDB* with a kink every 2½ cells, whose step moves those kinks, in AlN, on its own relaxed lattice, with a defect at (0.333, 0.667, 0) of the non-polar parent's cell, in a supercell of 324 sites, changing the defect", "The 180° wall on (21-30), an IDB* with a kink every 2½ cells, whose step moves those kinks, in AlN, with Mg in place of Al, with a charge of −1, at (0.333, 0.667, 0) of the non-polar parent's cell, changing the cell's width"], "lab_check": "No measured barrier or binding energy was found, nor any directly measured wall energy, so those are unchecked. The main method met five of six marks on walls' structure and gap, which were set beforehand. At GaN's (10-10) wall one domain's Ga layers lie 7.5 pm along c from the other's N layers, against a measured 8 ± 1 (7% less), and the wall expands by 4.7 pm, against 0 ± 4, which is the miss (1.7% of the planes' spacing; Labat et al., doi:10.1021/acsnano.5b03857). That plane is lower than (11-20), as is seen. The gap there is unchanged within 0.4%, where luminescence suggests a fall of 0.55% (arXiv:1607.04036). That met its mark only barely, so small changes of a gap shouldn't be trusted. In GaN with 31% Sc, the steps between facing columns are 2% larger for the metals, and 15% smaller for N, than those imaged in a film that its authors modelled at that share (arXiv:2312.08645).", "frame": "The wall lies in the xy plane, with the domain A above it and B below, and a step moves it upwards, so that B grows. From the non-polar parent, A's cations are shifted against its anions towards +x, and B's towards −x, and at a 90° wall both towards +z as well. A row is a line of atoms along x.", "meanings": "The binding energy is how far the lowest of the wall's places lies below the defect deep in the domain that it prefers. It's about zero or negative for a defect that repels the wall. The highest climb is the largest rise from any place to a later one as the wall passes, where steps beyond those calculated are taken to have the clean barrier.", "binding_energy_eV": {"r²SCAN+rVV10": 0.07, "r²SCAN": 0.064, "PBEsol": 0.075, "LDA": 0.079, "HSE06": 0.07}, "energy_deep_in_B_less_that_deep_in_A_eV": {"r²SCAN+rVV10": 0.0, "r²SCAN": 0.0, "PBEsol": 0.0, "LDA": 0.0, "HSE06": 0.0}, "clean_wall's_barrier_eV": {"r²SCAN+rVV10": 1.518, "r²SCAN": 1.519, "PBEsol": 1.397, "LDA": 1.448, "HSE06": 1.497}, "barrier_of_the_step_through_the_defect_upwards_and_downwards_eV": {"r²SCAN+rVV10": [1.215, 1.223], "r²SCAN": [1.219, 1.227], "PBEsol": [1.121, 1.128], "LDA": [1.158, 1.165], "HSE06": [1.2, 1.208]}, "highest_climb_to_pass_the_defect_upwards_and_downwards_eV": {"r²SCAN+rVV10": [1.623, 1.588], "r²SCAN": [1.616, 1.583], "PBEsol": [1.51, 1.471], "LDA": [1.562, 1.527], "HSE06": [1.603, 1.566]}, "agreement": "The methods agree on the sign of the defect's binding energy to the wall, and span 19% of the largest value. The methods agree on the sign of the barrier of the step through the defect, as the mean of its two directions, less the clean wall's, and span 9% of the largest value. The methods agree on the sign of the highest climb to pass the defect, in the harder direction, less the clean wall's barrier, and span 16% of the largest value.", "as_the_wall_passes": {"states": ["defect deep in A", "wall 3.4 Å below the defect", "top of band 1", "wall 2.4 Å below the defect", "top of band 2", "wall 1.4 Å below the defect", "top of band 3", "wall 0.3 Å below the defect", "top of band 4", "wall 0.7 Å above the defect", "top of band 5", "wall 1.7 Å above the defect", "top of band 6", "wall 2.7 Å above the defect", "top of band 7", "wall 3.7 Å above the defect", "defect deep in B"], "energies_eV": {"r²SCAN+rVV10": [0.0, -0.038, 1.428, 0.046, 1.401, -0.07, 1.372, -0.005, 1.21, -0.013, 1.481, 0.112, 1.554, 0.073, 1.482, -0.012, 0.0], "r²SCAN": [0.0, -0.038, 1.426, 0.046, 1.403, -0.064, 1.376, 0.001, 1.22, -0.007, 1.484, 0.112, 1.552, 0.073, 1.479, -0.012, 0.0], "PBEsol": [0.0, -0.032, 1.319, 0.044, 1.284, -0.075, 1.256, -0.016, 1.106, -0.023, 1.359, 0.104, 1.435, 0.068, 1.368, -0.01, 0.0], "LDA": [0.0, -0.033, 1.368, 0.045, 1.329, -0.079, 1.299, -0.019, 1.139, -0.026, 1.402, 0.106, 1.483, 0.069, 1.417, -0.01, 0.0], "HSE06": [0.0, -0.036, 1.406, 0.045, 1.377, -0.07, 1.351, -0.005, 1.194, -0.013, 1.459, 0.111, 1.533, 0.072, 1.461, -0.011, 0.0]}}, "in_r²SCAN+rVV10": {"clean_wall_energy_mJ_per_m2": 292, "single_domain": {"lattice_Å": {"a": 3.104, "c": 4.973}, "change_of_polarisation_as_the_wall_passes_by_Berry_phases_µC_per_cm2": 269.7}, "deep_in_A": {"Mg in place of Al": {"distances_to_the_nearest_counter_ions_Å": [2.02, 2.02, 2.02, 2.05, 3.05], "Bader_charge": 1.69}, "furthest_move_of_a_host_atom": "N, by 0.14 Å"}, "deep_in_B": {"Mg in place of Al": {"distances_to_the_nearest_counter_ions_Å": [2.02, 2.02, 2.02, 2.05, 3.05], "Bader_charge": 1.69}, "furthest_move_of_a_host_atom": "N, by 0.15 Å"}, "at_the_lowest_of_the_wall's_places": {"Mg in place of Al": {"distances_to_the_nearest_counter_ions_Å": [2.0, 2.0, 2.01, 2.12, 2.97], "Bader_charge": 1.69}, "furthest_move_of_a_host_atom": "N, by 0.15 Å"}}, "from_the_last_filled_level_to_the_first_empty_one_on_the_k-mesh_deep_in_A_deep_in_B_and_at_the_lowest_place_eV": {"about": "The charged sheet bends the bands across this cell, which can narrow these by 1 eV or more, and in a squat cell its images can widen them. So they're neither the crystal's gap nor a lone defect's level.", "r²SCAN+rVV10": [4.99, 4.98, 4.86], "HSE06": [5.76, 5.76, 5.62], "with_the_walls_and_no_defect": {"r²SCAN+rVV10": 5.4, "HSE06": 6.16}}, "structure_in_r²SCAN+rVV10": {"about": "The atoms within 3.9 Å of the defect at the lowest of the wall's places, in Å from it.", "atoms": ["Mg 0.000 0.000 0.000", "N -0.556 1.887 0.334", "N -0.557 -1.272 1.439", "N -0.005 -0.626 -1.911", "N 2.117 -0.015 -0.051", "Al 1.865 -0.606 -1.792", "N -2.972 0.007 0.007", "Al -2.398 -1.192 1.343", "Al -2.395 1.774 0.308", "Al 0.073 2.347 2.000", "Al 0.070 -0.611 3.030", "Al 2.559 -1.176 1.302", "Al 2.564 1.735 0.285", "Al 0.070 -2.943 0.999", "Al 0.063 2.956 -1.017", "Al -0.599 -2.320 -2.147", "Al -0.613 0.582 -3.129", "Al -3.068 -0.599 -1.776", "N -0.516 1.160 3.365", "N -0.499 -3.513 -0.702", "N 1.979 2.336 1.999", "N -0.041 2.337 -2.812", "N 1.976 -0.597 3.022", "N 1.971 -2.944 0.987", "N 1.987 2.932 -1.041"]}, "run_times": ["r²SCAN+rVV10 relaxation of the unit cell in our DFT code, with starts or steps proposed by the learned potential PET-MAD, and its Berry phases (4 atoms): 26 s on 8 vCPUs (AMD EPYC).", "r²SCAN+rVV10 relaxations and elastic bands of a clean wall in our DFT code, with starts or steps proposed by the learned potential PET-MAD (108 atoms): 710 s on 8 vCPUs (AMD EPYC).", "r²SCAN+rVV10 single points in our DFT code, with a search for lower electronic states (108 atoms): 142 s on 8 vCPUs (AMD EPYC).", "r²SCAN+rVV10 relaxations and elastic bands of the clean wall in the defect's cell, in our DFT code, with starts or steps proposed by the learned potential PET-MAD (324 atoms): 7,435 s on 16 vCPUs (AMD EPYC).", "r²SCAN+rVV10 relaxations of the defect with the wall at one place, in our DFT code, with starts or steps proposed by the learned potential PET-MAD, 10 runs (324 atoms): 256 to 356 s each on 16 vCPUs (AMD EPYC).", "r²SCAN+rVV10 relaxations in our DFT code, where the defect's forms at the wall's places differed, from each other's: 7 s on 16 vCPUs (AMD EPYC).", "r²SCAN+rVV10 elastic bands of one step of the wall, in our DFT code, with starts or steps proposed by the learned potential PET-MAD, 7 runs (324 atoms): 2,009 to 3,976 s each on 16 vCPUs (AMD EPYC, Intel Xeon).", "r²SCAN+rVV10 single points in our DFT code, with a search for lower electronic states, 2 runs (324 atoms): 766 to 1,694 s each on 16 vCPUs (AMD EPYC).", "r²SCAN relaxation of the unit cell in our DFT code, with starts or steps proposed by the learned potential PET-MAD, and its Berry phases (4 atoms): 22 s on 8 vCPUs (AMD EPYC).", "r²SCAN single points in our DFT code, with a search for lower electronic states, 2 runs (324 atoms): 575 to 1,546 s each on 16 vCPUs (AMD EPYC).", "PBEsol relaxation of the unit cell in our DFT code, with starts or steps proposed by the learned potential PET-MAD, and its Berry phases (4 atoms): 20 s on 8 vCPUs (AMD EPYC).", "PBEsol single points in our DFT code, with a search for lower electronic states, 2 runs (324 atoms): 520 to 1,686 s each on 16 vCPUs (AMD EPYC, Intel Xeon).", "LDA relaxation of the unit cell in our DFT code, with starts or steps proposed by the learned potential PET-MAD, and its Berry phases (4 atoms): 17 s on 8 vCPUs (AMD EPYC).", "LDA single points in our DFT code, with a search for lower electronic states, 2 runs (324 atoms): 422 to 1,079 s each on 16 vCPUs (AMD EPYC).", "HSE06 relaxation of the unit cell in our DFT code, with starts or steps proposed by the learned potential PET-MAD (4 atoms): 19 s on 8 vCPUs (AMD EPYC).", "HSE06 single points in our DFT code, with a search for lower electronic states, 2 runs (324 atoms): 206 to 423 s each on one H200."]}